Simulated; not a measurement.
{"formula": "FeCoRuSi", "space_group": "F-43m", "property": "relaxed structure and formation energy", "method": {"name": "r²SCAN", "program": "dft", "known_error": "On magnetic metals in our tests, it missed measured formation enthalpies by 0.08 eV per atom and volumes by 2% on average. Its competing phases and elements may have used any of our builds. Put on one zero, their energies agreed within 0.13 meV per atom in nine of ten, but about one magnetic run in fifty ended in another state."}, "notes": ["A learned potential took the relaxation's first steps, and DFT finished it. No distortion of lower symmetry was looked for, except any that an order of spins or orbitals brings, so the crystal may be unstable against one.", "The hull is built from a list of measured and predicted phases of these elements, in the same method. Most of those were relaxed by a learned potential and then loosely by DFT, which in a few left the potential's cell as it was.", "In our tests the cohesive energies of 22 transition metals missed by 0.4 eV per atom on average, and a compound carries its elements' errors in proportion.", "The states at the Fermi level are averaged over about 0.1 eV.", "Our list of phases has no other structure of this formula, so none was compared.", "r²SCAN puts the magnetic metals Cr, Fe and Co too low in energy beside many of their compounds, so one that has been made can seem unstable, most of all where that element is among its competing phases. In our tests, the formation energies of CoSb, Co₂P, Zr₂Co, HfCo₂, FeGe, FeSi and Cr₃Si lay about 0.1 to 0.2 eV per atom above measured ones, but those of Pt's alloys with Cr or Fe (CrPt₃, FePt, FePt₃ and Fe₃Pt) lay about as far below.", "r²SCAN can give a metal moments that are too large, or that the real one lacks, and can choose the wrong order."], "structure": {"cell": {"a": 5.755}, "sites": [["Fe", "4a", 0, 0, 0], ["Co", "4c", 0.25, 0.25, 0.25], ["Ru", "4d", 0.75, 0.75, 0.75], ["Si", "4b", 0.5, 0.5, 0.5]], "relaxed_in": "r²SCAN", "before_relaxation": {"source": "a calculated one from the Open Quantum Materials Database", "space_group": "F-43m", "cell": {"a": 5.77}, "sites": [["Fe", "4a", 0, 0, 0], ["Co", "4c", 0.25, 0.25, 0.25], ["Ru", "4d", 0.75, 0.75, 0.75], ["Si", "4b", 0.5, 0.5, 0.5]]}}, "values": {"formation_energy_eV_per_atom": -0.416, "energy_above_hull_meV_per_atom": 29, "cohesive_energy_eV_per_atom": 5.5, "band_gap_eV": 0.0, "states_at_fermi_level_per_eV_per_atom": 0.22, "unenhanced_sommerfeld_coefficient_mJ_per_K2_per_mol_of_atoms": 0.51, "density_g_per_cm3": 8.5, "volume_Å3_per_atom": 11.91, "magnetic_order": "ferromagnetic", "kind_of_order_is_decided_in_this_method": true, "net_moment_μB_per_formula_unit": 4.99, "dimensions_of_bonding": 3, "is_polar": false, "nearest_neighbours_Å": {"Co–Si": 2.49, "Fe–Co": 2.49, "Fe–Ru": 2.49}, "neighbours": {"Fe": "4 Co at 2.49 Å, 4 Ru at 2.49 Å and 6 Si at 2.88 Å", "Co": "4 Si at 2.49 Å, 4 Fe at 2.49 Å and 6 Ru at 2.88 Å", "Ru": "4 Fe at 2.49 Å, 4 Si at 2.49 Å and 6 Co at 2.88 Å", "Si": "4 Co at 2.49 Å, 4 Ru at 2.49 Å and 6 Fe at 2.88 Å"}, "lowest_mixture_of_other_formulas": [{"formula": "FeRu4Si3", "space_group": "Im-3m", "share_of_atoms": 0.5, "formation_energy_eV_per_atom": -0.571, "structure_is_from": "our own calculations"}, {"formula": "FeCo", "space_group": "Pm-3m", "share_of_atoms": 0.25, "formation_energy_eV_per_atom": -0.219, "structure_is_from": "the Materials Project"}, {"formula": "Co2FeSi", "space_group": "Fm-3m", "share_of_atoms": 0.25, "formation_energy_eV_per_atom": -0.416, "structure_is_from": "the Materials Project"}], "energy_above_that_mixture_meV_per_atom": 29}, "measured": ["Measured: saturation moment per atom 1.2 μB (5 K, isothermal magnetisation)."], "notes_on_the_results": {"notes": ["The formation energy is relative to ferromagnetic bcc Fe, ferromagnetic fcc Co (lower in r²SCAN than its usual form), hcp Ru and diamond Si."]}, "run_times": {"relaxation_and_ground_state": ["The learned potential PET-OMat, first guess at the structure, which DFT may not use (4 atoms): 10 s on 4 vCPUs (AMD EPYC).", "r²SCAN single point, 13 runs: from 5 s (4 atoms, 9×9×9 k-mesh, light settings) to 53 s (16 atoms, 216 k-points, spin-polarised, light settings) on 4 vCPUs, summing to 4.3 min.", "r²SCAN single point (16 atoms, 216 k-points, spin-polarised, light settings): 11 s on 16 vCPUs (AMD EPYC).", "r²SCAN relaxation (4 atoms, 9×9×9 k-mesh, spin-polarised, 4 steps): 11 s on 4 vCPUs (Intel Xeon).", "r²SCAN relaxation, 3 runs (spin-polarised): from 11 s (8 atoms, 500 k-points, 5 steps) to 13 s (8 atoms, 392 k-points, 6 steps) on 16 vCPUs, summing to 36 s.", "r²SCAN single point with band energies, 2 runs (4 atoms, 16×16×16 k-mesh, spin-polarised): 13 s (bands at 5 k-points) and 15 s (bands at 145 k-points) on 4 vCPUs (AMD EPYC).", "Together these used 33 vCPU-minutes."]}}